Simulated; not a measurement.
{"formula": "V2CrPd", "space_group": "P4/mmm", "property": "orbital make-up of the electronic states", "method": {"name": "r²SCAN, with Löwdin's projections of the states", "program": "our DFT code", "known_error": "In our tests on 61 crystals, our DFT code and VASP agreed within 0.05 eV on a centre and 1 point on a share nine times in ten, but another choice of orbitals often changes a share by 10 to 60% of itself, and typically moves a centre by 0.1 eV, or by 0.3 for an early metal's d and 0.7 for a metal's p."}, "notes": ["Our DFT code projects the states on free atoms' orbitals, made orthogonal by Löwdin's method, and our own script averages over energy, so counts and shares are approximate.", "A shell's centre is the mean energy of the middle 80% of its filled states, over all its element's atoms, and its marks are the means around their 10% and 90% points. Its count includes its share of the bonds, so a formally empty shell has one too.", "Energies are from the Fermi level, and states are counted down to −12 eV, or −17 for V 3d and Cr 3d. A shell may have gaps between its marks, so its centre is a mean and needn't be a level. Weight in a distant band can pull a mark far out, and the centre too.", "Densities of states are of both spins, and are converged to about 5%, except beside narrow peaks and in dips. Those at the Fermi level are averaged over about 0.1 eV, so beside a steep edge they take in its tail.", "The rest of the states lies in shells that aren't named, such as most elements' outer s, or in no orbital, as between the atoms. Most metals' empty p shells aren't projected on, so their neighbours' counts and shares take in part of that weight.", "The remaining notes are on the crystal's structure and ground state.", "r²SCAN puts the magnetic metals Cr, Fe and Co too low in energy beside many of their compounds, so one that has been made can seem unstable, most of all where that element is among its competing phases.", "r²SCAN can give a metal moments that are too large, or that the real one lacks, and can choose the wrong order.", "r²SCAN's large moments on V made several metals' volumes over 5% too large in our tests."], "structure": {"cell": {"a": 3.009, "c": 6.059}, "sites": [["V", "2g", 0, 0, 0.229], ["Cr", "1c", 0.5, 0.5, 0], ["Pd", "1d", 0.5, 0.5, 0.5]], "relaxed_in": "r²SCAN", "starting_structure": "a calculated one from the Alexandria database"}, "values": {"filled_shells": {"V 3d": {"electrons_per_atom": 3.8, "centre_eV": -1.91, "lower_mark_eV": -4.3, "upper_mark_eV": -0.3}, "Cr 3d": {"electrons_per_atom": 5.2, "centre_eV": -2.01, "lower_mark_eV": -3.6, "upper_mark_eV": -1.0}, "Pd 4d": {"electrons_per_atom": 9.2, "centre_eV": -4.04, "lower_mark_eV": -5.2, "upper_mark_eV": -2.1}}, "states_at_the_fermi_level_per_eV_per_atom": 0.93, "mean_states_per_eV_per_atom_in_ranges_from_the_fermi_level": {"−1.5 to 0 eV": 1.0, "−0.3 to 0 eV": 0.89, "0 to 0.3 eV": 0.92, "0 to 1.5 eV": 1.0}, "shares_at_the_fermi_level_percent": {"V 3d": 71, "Pd 4d": 10, "Cr 3d": 8, "the rest": 12}, "states_at_the_fermi_level_per_eV_per_atom_of_its_element": {"V 3d": 1.32, "Cr 3d": 0.3, "Pd 4d": 0.37}}, "ground_state": {"method": "r²SCAN", "program": "our DFT code", "energy_above_hull_meV_per_atom": 76, "magnetic_order": "ferrimagnetic"}, "notes_on_the_results": {"notes": ["Within 1.5 eV of the Fermi level the density of states, per eV and atom and averaged over about 0.1 eV, is highest (1.55) at the lower end of that range. Within 1.5 eV of the Fermi level it is lowest (0.66) at −0.75 eV."]}, "run_times": {"this_property": ["Our DFT code, r²SCAN single point with density of states (4 atoms, 864 k-points, 5,324-point k-mesh for the density of states, spin-polarised): 53 s on 4 vCPUs (AMD EPYC)."]}}